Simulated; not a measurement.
{"formula": "LiPaSe2", "space_group": "R-3m", "property": "band gap", "method": {"name": "HSE06, without phonons or spin–orbit coupling", "program": "dft", "known_error": "In our tests HSE06 left no gap in two magnets that are measured to have one of about 1 eV or more."}, "notes": ["The calculation keeps the crystal's symmetry, so it could miss a gap that needs orbitals or charges to order, or atoms to pair.", "The remaining notes are on the crystal's structure and ground state.", "Few compounds of Pa have been made, so a missing competing phase is likelier than usual.", "A partly filled 5f shell has several states in r²SCAN, and a calculation can end in one that is up to 0.1 eV per atom above the lowest, with another gap and another ranking of the magnetic orders.", "r²SCAN puts the filled 5f levels of protactinium too high and the empty ones too low, which can close a gap.", "r²SCAN can give a metal moments that are too large, or that the real one lacks, and can choose the wrong order."], "caution": "Some of these results are doubtful; see the notes after them.", "values": {"band_gap_eV": 0.0}, "structure": {"cell": {"a": 3.949, "c": 20.556}, "sites": [["Li", "3a", 0, 0, 0], ["Pa", "3b", 0, 0, 0.5], ["Se", "6c", 0, 0, 0.2555]], "relaxed_in": "r²SCAN", "starting_structure": "a calculated one from the Alexandria database"}, "ground_state": {"method": "r²SCAN", "program": "dft", "energy_above_hull_meV_per_atom": 38, "band_gap_eV": 0.0, "band_gap_with_spin_orbit_eV": 0.0, "magnetic_order": "antiferromagnetic", "kind_of_order_is_decided_in_this_method": false}, "notes_on_the_results": {"notes": ["HSE06's state is the lower of two that were found with the d or f orbitals filled differently, by 13 meV per atom.", "The remaining notes are on the crystal's structure and ground state.", "The ground state's moments on protactinium are the spins alone, without the orbital moments that spin–orbit coupling brings. The real moments on protactinium, and their order, may be quite different, or they may vanish.", "The magnetic order is undecided, since the lowest states are too close to rank with confidence.", "Spin–orbit coupling takes the ground state's density of states at the Fermi level from 0.47 to 0.68 per eV per atom. So large a change may come from a sharp peak, and is then unreliable."]}, "run_times": {"this_property": ["HSE06 single point with band energies (16 atoms, 49 k-points, bands at 5 k-points, spin-polarised): 14 min on 16 vCPUs (Intel Xeon).", "HSE06 single point with band energies, 3 runs (16 atoms, 49 k-points, bands at 5 k-points, spin-polarised): 14 to 20 min each on 32 vCPUs (Intel Xeon), summing to 51 min.", "PBEsol+U single point, 9 runs (16 atoms, 16 k-points, spin-polarised): 20 s to 2.5 min each on 4 vCPUs (Intel Xeon), summing to 12 min.", "PBEsol+U search for the lowest filling of the orbitals (16 atoms, 16 k-points, spin-polarised, light settings): 8.5 min on 16 vCPUs (Intel Xeon).", "Together these used 34 vCPU-hours."]}}